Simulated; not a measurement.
{"formula": "KZnAs", "space_group": "P6_3/mmc", "property": "phonon spectrum", "method": {"name": "harmonic phonons by finite displacements in r²SCAN+rVV10", "program": "The DFT code for the forces and phonopy 4.13 for the interpolation, with our own scripts for the force constants and sums", "known_error": "In our tests of r²SCAN on insulators without moments, the highest optical frequency at Γ, without any longitudinal shift, was typically 1.3% from the measured one (91 crystals) and the entropy at 298 K 1.2% (62), with nine in ten within about 6 and 4%, but one soft polar mode was 30% too low."}, "notes": ["The force constants are from frozen waves at 4 distinct wavevectors, on a superlattice that is at least 8 Å across.", "The LO–TO splitting is from Born charges and ε∞ found by perturbation theory with r²SCAN.", "The optical frequencies at Γ are without the shift of the longitudinal modes.", "On a superlattice under 10 Å across the displacements may be off by 5% or more, since it has few of the long waves on which they rest.", "The sums over the modes are given whether or not the crystal survives to each temperature, and leave out anharmonicity and thermal expansion.", "An instability between the calculated wavevectors could be missed, as could a weak one to a uniform strain.", "The Debye temperature is that of a Debye spectrum with the same mean frequency, and can lie far from the usual one, which rests on the sound waves.", "The dispersion's lines are in the reciprocal axes of the conventional cell, and run from Γ up to the wave that doubles the primitive cell. A point with * is interpolated, which is least sure for the lowest branches, and can make a real mode imaginary. At ζ = 0 the longitudinal modes have their shift for that direction. On a superlattice under 10 Å across, a low mode with * can be off by half or more, as one was in our test of HfVGe."], "caution": "The crystal's structure or ground state is in some doubt; see the notes after the results.", "structure": {"cell": {"a": 4.196, "c": 10.109}, "sites": [["K", "2a", 0, 0, 0], ["Zn", "2c", "1/3", "2/3", 0.25], ["As", "2d", "1/3", "2/3", 0.75]], "relaxed_in": "r²SCAN+rVV10", "starting_structure": "a measured one from the Crystallography Open Database"}, "values": {"has_imaginary_modes": false, "highest_frequency_cm-1": 272, "optical_frequencies_at_gamma_cm-1": [51, 51, 77, 94, 94, 102, 105, 105, 111, 146, 161, 245, 245, 245, 245], "highest_longitudinal_frequency_at_gamma_cm-1": 272, "frequencies_at_zone_boundary_cm-1": {"A": [34, 34, 34, 34, 52, 52, 101, 101, 101, 101, 109, 109, 168, 168, 245, 245, 245, 245], "M": [62, 73, 76, 76, 99, 101, 102, 119, 121, 129, 131, 149, 189, 191, 220, 225, 242, 244], "L": [68, 68, 76, 76, 100, 100, 107, 107, 124, 124, 143, 143, 191, 191, 222, 222, 243, 243]}, "dispersion_cm-1": {"(ζ, 0, 0)": {"ζ = 0": [0, 0, 0, 51, 51, 77, 94, 94, 102, 105, 111, 111, 146, 161, 245, 245, 245, 272], "ζ = 1/8*": [27, 28, 56, 59, 72, 75, 95, 98, 103, 105, 114, 115, 145, 151, 245, 245, 253, 269], "ζ = 1/4*": [51, 53, 65, 66, 98, 99, 103, 107, 108, 111, 124, 129, 141, 147, 243, 244, 252, 259], "ζ = 3/8*": [63, 67, 70, 74, 100, 100, 101, 115, 117, 128, 133, 144, 162, 171, 236, 241, 242, 244], "ζ = 1/2": [62, 73, 76, 76, 99, 101, 102, 119, 121, 129, 131, 149, 189, 191, 220, 225, 242, 244]}, "(ζ, ζ, 0)": {"ζ = 0": [0, 0, 0, 51, 51, 77, 94, 94, 102, 105, 111, 111, 146, 161, 245, 245, 245, 272], "ζ = 1/6*": [57, 65, 67, 80, 95, 102, 103, 112, 114, 118, 127, 133, 140, 148, 245, 245, 249, 252], "ζ = 1/4*": [64, 69, 96, 98, 103, 105, 110, 121, 122, 123, 135, 142, 168, 170, 225, 225, 246, 248], "ζ = 1/3*": [68, 68, 104, 104, 114, 115, 115, 118, 124, 126, 139, 139, 188, 188, 202, 202, 247, 251], "ζ = 1/2": [62, 73, 76, 76, 99, 101, 102, 119, 121, 129, 131, 149, 189, 191, 220, 225, 242, 244]}, "(0, 0, ζ)": {"ζ = 0": [0, 0, 0, 51, 51, 77, 94, 94, 105, 105, 108, 111, 161, 173, 245, 245, 245, 245], "ζ = 1/8*": [9, 9, 14, 49, 49, 75, 95, 95, 105, 105, 108, 111, 162, 173, 245, 245, 245, 245], "ζ = 1/4*": [18, 18, 28, 46, 46, 70, 96, 96, 104, 104, 109, 110, 163, 172, 245, 245, 245, 245], "ζ = 3/8*": [26, 26, 40, 40, 41, 62, 99, 99, 103, 103, 109, 110, 165, 170, 245, 245, 245, 245], "ζ = 1/2": [34, 34, 34, 34, 52, 52, 101, 101, 101, 101, 109, 109, 168, 168, 245, 245, 245, 245]}}, "density_of_states": {"bin_width_cm-1": 20, "percent_of_modes": [0, 1, 4, 14, 11, 22, 13, 8, 3, 3, 2, 4, 16, 1]}, "mean_frequency_cm-1": 138, "mean_frequency_by_element_cm-1": {"K": 116, "Zn": 151, "As": 146}, "debye_temperature_of_the_mean_frequency_K": 264, "widest_gap_cm-1": 11, "branch_groups": [{"branches": 14, "range_cm-1": [0, 191], "kinetic_energy_percent": {"K": 43, "Zn": 30, "As": 27}}, {"branches": 4, "range_cm-1": [202, 272], "kinetic_energy_percent": {"As": 55, "Zn": 44}}], "zero_point_energy_meV_per_atom": 25.6, "vibrational_free_energy_meV_per_atom": {"50 K": 25, "100 K": 20, "200 K": -4, "298 K": -38, "600 K": -188, "1000 K": -446}, "vibrational_entropy_J_per_K_mol_atoms": {"50 K": 5.0, "100 K": 14.7, "200 K": 29.0, "298 K": 38.4, "600 K": 55.4, "1000 K": 68.1}, "isochoric_heat_capacity_J_per_K_mol_atoms": {"50 K": 9.8, "100 K": 18.0, "200 K": 22.7, "298 K": 23.9, "600 K": 24.7, "1000 K": 24.8}, "isochoric_specific_heat_at_298_K_J_per_g_K": 0.399, "mean_on_site_force_constant_N_per_m": {"K": 33, "Zn": 105, "As": 121}, "rms_displacement_along_one_axis_at_298_K_Å": {"K": 0.132, "Zn": 0.104, "As": 0.112}, "rms_displacement_along_one_axis_at_0_K_Å": {"K": 0.063, "Zn": 0.047, "As": 0.047}, "rms_displacement_by_axis_at_298_K_Å": {"K": {"c": 0.124, "perpendicular to c": 0.136}, "Zn": {"c": 0.114, "perpendicular to c": 0.099}, "As": {"c": 0.147, "perpendicular to c": 0.09}}}, "ground_state": {"method": "r²SCAN+rVV10", "program": "dft", "energy_above_hull_meV_per_atom": 0, "magnetic_order": "none"}, "notes_on_the_results": {"notes": ["The zone's boundary is listed only where a wave doubles the cell. The softest mode there has 45% of its kinetic energy on As, 40% on Zn and 15% on K, and moves the atoms mostly perpendicular to c.", "The remaining notes are on the crystal's structure and ground state.", "At its size, the gap in r²SCAN+rVV10 is typically 20 to 40% too narrow, by our tests, and can be under half the real one."]}, "run_times": {"this_property": ["r²SCAN+rVV10 single point (6 atoms, 400 k-points): 13 s on 4 vCPUs (AMD EPYC).", "r²SCAN+rVV10 single point, 15 runs: from 11 s (6 atoms, 400 k-points) to 26 s (12 atoms, 200 k-points) on 16 vCPUs (AMD EPYC), summing to 4.5 min.", "r²SCAN DFPT permittivity and Born charges with their ground state (6 atoms, 192 k-points, 500-point k-mesh for the density and further k-points of its own for the field's response): 2.4 min on 4 vCPUs (AMD EPYC).", "phonopy, phonon spectrum and thermal properties from given force constants (6 atoms): 2 s on 4 vCPUs (Intel Xeon).", "phonopy, phonon density of states from given force constants (6 atoms): 2 s on 4 vCPUs (Intel Xeon).", "phonopy, phonon dispersion from given force constants (6 atoms): 2 s on 4 vCPUs (Intel Xeon).", "Together these used 82 vCPU-minutes."]}}